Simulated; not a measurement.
{"material": "amorphous H₃₇B₃₆Si₂₇ at 2.069 g/cm³", "nominal_atomic_percent": {"B": 36.0, "H": 37.0, "Si": 27.0}, "how_its_cells_were_made": "Learned potentials (NEPs) cooled 6 melts of about 136 atoms (starting temperature 2000 to 2300 K) at 4.4 to 20 K/ps, at the stated density. Of several coolings of each, the amorphous one of lowest energy was annealed by the learned potential PET-MAD. The amorphous ones were 6 from NEP89. VASP, in r²SCAN+rVV10 without spin, then relaxed each glass's atoms at 0 K. Springs hindered gas molecules from forming while it was hot. The density is an input. So fast a quench leaves far more dangling bonds than a real film has, and the composition may really crystallise or unmix.", "cell": "Number 5 of 6. One cell's values scatter about the glass's.", "atoms_in_the_cell": {"B": 49, "H": 49, "Si": 36}, "structure": {"method": "A learned potential's quench, last relaxed in r²SCAN+rVV10 by our DFT code.", "cubic_cell_side_angstrom": 10.847, "positions_angstrom": {"B": [[2.37, 2.3, 2.97], [5.42, 3.26, 10.21], [6.91, 5.62, 0.02], [7.46, 3.31, 1.53], [5.81, 3.14, 1.05], [6.73, 9.72, 4.1], [0.88, 3.68, 4.96], [1.94, 8.13, 8.21], [10.29, 5.63, 9.83], [0.79, 2.66, 2.32], [1.74, 6.96, 6.79], [3.21, 3.8, 3.25], [2.89, 6.49, 8.02], [6.47, 4.71, 1.58], [6.68, 3.42, 9.05], [2.17, 3.63, 1.83], [0.91, 4.82, 9.62], [8.31, 3.45, 9.54], [7.71, 4.66, 5.75], [1.36, 8.06, 10.02], [2.45, 2.92, 4.6], [0.09, 8.34, 8.8], [0.73, 5.04, 3.83], [10.74, 3.56, 3.52], [8.73, 3.39, 0.36], [2.43, 5.46, 9.31], [2.29, 4.64, 4.49], [8.8, 4.94, 10.38], [0.95, 2.24, 4.0], [8.17, 4.87, 1.17], [2.14, 5.13, 2.81], [7.04, 0.18, 2.86], [0.44, 7.88, 7.28], [0.64, 4.41, 2.19], [1.65, 5.27, 7.71], [10.67, 5.15, 8.22], [5.81, 4.84, 9.58], [7.48, 4.97, 9.21], [7.11, 2.52, 10.65], [10.09, 6.81, 8.48], [8.58, 8.01, 5.99], [2.7, 7.22, 9.51], [10.67, 7.34, 10.13], [8.23, 9.83, 3.27], [8.84, 8.91, 1.95], [5.27, 4.68, 0.37], [8.09, 9.23, 4.93], [1.26, 6.32, 10.51], [0.28, 6.1, 6.93]], "H": [[2.62, 3.53, 0.71], [0.0, 6.89, 1.94], [0.05, 8.67, 6.47], [9.51, 3.58, 3.59], [2.87, 5.32, 5.29], [6.16, 5.22, 2.62], [3.1, 2.39, 5.45], [0.95, 3.69, 10.1], [9.12, 6.62, 3.74], [8.49, 4.85, 6.64], [3.27, 4.69, 9.63], [4.25, 5.22, 0.65], [1.56, 6.2, 0.79], [0.28, 1.92, 1.56], [7.63, 5.69, 8.27], [8.58, 7.7, 1.87], [4.99, 4.12, 7.02], [3.98, 6.32, 7.59], [9.99, 9.09, 1.6], [9.52, 7.35, 5.66], [6.49, 2.85, 8.01], [2.93, 1.3, 2.64], [2.09, 4.33, 7.12], [0.53, 1.21, 4.39], [4.38, 3.91, 3.12], [2.39, 0.27, 4.68], [8.06, 5.12, 4.67], [3.67, 7.68, 10.16], [5.31, 3.88, 4.56], [9.73, 2.82, 0.62], [8.79, 5.43, 2.01], [9.06, 2.86, 8.82], [2.5, 9.16, 8.02], [10.05, 4.23, 7.81], [5.13, 2.42, 1.7], [6.51, 0.09, 1.79], [8.65, 8.82, 9.89], [5.12, 5.47, 8.86], [10.81, 4.89, 1.36], [8.65, 8.4, 7.12], [0.2, 6.05, 4.17], [7.35, 6.9, 3.37], [8.95, 7.02, 8.28], [9.96, 7.72, 0.14], [4.47, 2.62, 9.85], [6.69, 1.24, 3.38], [0.38, 3.65, 6.03], [10.56, 5.76, 5.97], [9.77, 0.44, 1.23]], "Si": [[6.32, 7.55, 0.18], [4.98, 10.73, 4.3], [7.68, 2.68, 5.46], [3.98, 10.17, 2.31], [7.22, 6.58, 6.02], [2.63, 7.59, 5.09], [7.84, 9.3, 0.2], [9.99, 7.5, 2.96], [5.73, 1.35, 5.91], [4.11, 0.78, 7.5], [5.64, 4.61, 5.8], [6.84, 10.09, 6.37], [1.88, 9.23, 2.37], [10.17, 10.13, 8.62], [3.91, 9.65, 6.08], [0.49, 9.01, 4.15], [9.23, 0.64, 2.66], [4.87, 6.77, 5.38], [5.49, 8.29, 7.1], [6.23, 7.78, 3.77], [4.81, 8.0, 1.93], [3.46, 0.29, 0.29], [4.96, 10.7, 9.47], [1.99, 1.85, 10.25], [1.7, 10.25, 5.68], [2.77, 7.05, 2.65], [8.15, 0.15, 8.03], [7.11, 0.54, 10.11], [9.7, 10.56, 4.7], [8.08, 2.49, 3.18], [2.32, 2.17, 7.99], [0.61, 0.74, 7.3], [5.03, 8.35, 9.35], [9.35, 1.36, 6.44], [0.08, 0.56, 10.42], [1.55, 9.74, 0.18]]}}, "density": {"method": "It's an input.", "g_per_cm3": 2.07}, "pressure": {"method": "The static pressure at that density, in r²SCAN+rVV10 by our DFT code.", "known_error": "It was within 1.5 GPa of VASP's in 19 films. It depends on the quench, and isn't a prediction of a deposited film's stress.", "gpa": 6.3}, "thermal_conductivity": {"method": "Calculated by the harmonic theory of Allen and Feldman, in r²SCAN+rVV10 without spin, by our plane-wave PAW DFT code. That relaxed the cell's atoms again at its volume, to 0.003 eV/Å, and found its force constants by perturbation theory, at 500 eV and the k-point (¼, ¼, ¼). They were interpolated to 4×4×4 wavevectors. The long-ranged forces of the Born charges are left out in this cell, where the filled and empty levels at that k-point, which may be a defect's, lie within 0.5 eV, and the levels there are smeared by 0.05 eV. A mode's diffusivity sums its couplings to the others by the heat flux, and we gave that sum's delta function a Gaussian's standard deviation of 1.7 meV, which is four spacings of the lower half of the modes. The modes have Bose–Einstein statistics, and the structure is frozen at every temperature. Anharmonicity, the long free paths of sound waves, any electrons' heat and a film's interfaces are left out.", "known_error": "It failed its check, and can read far too low. For 17 films of silicon nitride, silicon and carbon at room temperature, it gave a median 0.7 of the measured value, and 0.4 to 1.0 for eight in ten. It told them apart no better than one constant does. Hydrogenated silicon came out at a third of the measured value, and a bulk diamond-like carbon at under a tenth. Three carbon films read 0.8 to 1.5 at room temperature, and 0.4 to 0.9 at 100 K.", "at_300_k_w_per_m_k": 0.526, "along_x_y_and_z_at_300_k_w_per_m_k": [0.529, 0.501, 0.547], "by_temperature_w_per_m_k": {"100 K": 0.309, "150 K": 0.394, "200 K": 0.451, "250 K": 0.494, "300 K": 0.526, "400 K": 0.57, "500 K": 0.597, "600 K": 0.614}}, "run_times": ["r²SCAN+rVV10 relaxation, perturbation theory and Allen–Feldman sums in our DFT code (134 atoms): 472 s on 16 vCPUs (AMD EPYC)."]}